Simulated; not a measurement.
{"formula": "Hf2FePdCu2Al2", "space_group": "P-4m2", "property": "relaxed structure and formation energy", "method": {"name": "r²SCAN", "program": "dft", "known_error": "On magnetic metals in our tests, it missed measured formation enthalpies by 0.08 eV per atom and volumes by 2% on average. Its competing phases and elements may have used any of our builds. Put on one zero, their energies agreed within 0.13 meV per atom in nine of ten, but about one magnetic run in fifty ended in another state."}, "notes": ["A learned potential took the relaxation's first steps, and DFT finished it. No distortion of lower symmetry was looked for, except any that an order of spins or orbitals brings, so the crystal may be unstable against one.", "The values with spin–orbit coupling rest on a further run, with no atom moved and the spins started along c. All the others leave it out.", "The hull is built from a list of measured and predicted phases of these elements, in the same method. Most of those were relaxed by a learned potential and then loosely by DFT, which in a few left the potential's cell as it was.", "In our tests the cohesive energies of 22 transition metals missed by 0.4 eV per atom on average, and a compound carries its elements' errors in proportion.", "The states at the Fermi level are averaged over about 0.1 eV.", "A label such as Cu1 counts that element's sites, in the structure's order.", "Our list of phases has no other structure of this formula, so none was compared.", "r²SCAN puts the magnetic metals Cr, Fe and Co too low in energy beside many of their compounds, so one that has been made can seem unstable, most of all where that element is among its competing phases. In our tests, the formation energies of CoSb, Co₂P, Zr₂Co, HfCo₂, FeGe, FeSi and Cr₃Si lay about 0.1 to 0.2 eV per atom above measured ones, but those of Pt's alloys with Cr or Fe (CrPt₃, FePt, FePt₃ and Fe₃Pt) lay about as far below.", "r²SCAN can give a metal moments that are too large, or that the real one lacks, and can choose the wrong order."], "structure": {"cell": {"a": 4.384, "c": 6.248}, "sites": [["Hf", "2g", 0, 0.5, 0.244], ["Fe", "1a", 0, 0, 0], ["Pd", "1c", 0.5, 0.5, 0.5], ["Cu", "1b", 0.5, 0.5, 0], ["Cu", "1d", 0, 0, 0.5], ["Al", "2g", 0, 0.5, 0.7609]], "relaxed_in": "r²SCAN", "before_relaxation": {"source": "a calculated one from the Open Quantum Materials Database", "space_group": "P-4m2", "cell": {"a": 4.393, "c": 6.251}, "sites": [["Hf", "2g", 0, 0.5, 0.2387], ["Fe", "1a", 0, 0, 0], ["Pd", "1c", 0.5, 0.5, 0.5], ["Cu", "1b", 0.5, 0.5, 0], ["Cu", "1d", 0, 0, 0.5], ["Al", "2g", 0, 0.5, 0.757]]}}, "values": {"formation_energy_eV_per_atom": -0.446, "energy_above_hull_meV_per_atom": 58, "cohesive_energy_eV_per_atom": 5.0, "band_gap_eV": 0.0, "states_at_fermi_level_per_eV_per_atom": 0.49, "unenhanced_sommerfeld_coefficient_mJ_per_K2_per_mol_of_atoms": 1.15, "density_g_per_cm3": 9.68, "volume_Å3_per_atom": 15.01, "magnetic_order": "antiferromagnetic", "kind_of_order_is_decided_in_this_method": true, "net_moment_μB_per_formula_unit": 0.0, "formation_energy_with_spin_orbit_eV_per_atom": -0.446, "band_gap_with_spin_orbit_eV": 0.0, "states_at_fermi_level_with_spin_orbit_per_eV_per_atom": 0.49, "dimensions_of_bonding": 3, "is_polar": false, "nearest_neighbours_Å": {"Cu–Al": 2.65, "Fe–Al": 2.65, "Hf–Cu": 2.67, "Hf–Fe": 2.67, "Hf–Pd": 2.71}, "neighbours": {"Hf": "2 Fe at 2.67 Å, 4 Cu (2 at 2.67 and 2 at 2.71 Å), 2 Pd at 2.71 Å and 6 Al (1 at 3.02, 4 at 3.10 and 1 at 3.23 Å)", "Fe": "4 Al at 2.65 Å, 4 Hf at 2.67 Å and 6 Cu (4 at 3.10 and 2 at 3.12 Å)", "Pd": "4 Hf at 2.71 Å, 4 Al at 2.73 Å and 6 Cu (4 at 3.10 and 2 at 3.12 Å)", "Cu1": "4 Al at 2.65 Å, 4 Hf at 2.67 Å, 4 Fe at 3.10 Å and 2 Pd at 3.12 Å", "Cu2": "4 Hf at 2.71 Å, 4 Al at 2.73 Å, 4 Pd at 3.10 Å and 2 Fe at 3.12 Å", "Al": "2 Fe at 2.65 Å, 4 Cu (2 at 2.65 and 2 at 2.73 Å), 2 Pd at 2.73 Å and 6 Hf (1 at 3.02, 4 at 3.10 and 1 at 3.23 Å)"}, "lowest_mixture_of_other_formulas": [{"formula": "Hf3PdCu2Al3", "space_group": "P-62m", "share_of_atoms": 0.4, "formation_energy_eV_per_atom": -0.579, "structure_is_from": "our own calculations"}, {"formula": "Hf6Cu16Al7", "space_group": "Fm-3m", "share_of_atoms": 0.201, "formation_energy_eV_per_atom": -0.364, "structure_is_by_analogy": true}, {"formula": "HfFe2", "space_group": "Fd-3m", "share_of_atoms": 0.188, "formation_energy_eV_per_atom": -0.256, "structure_is_from": "the Materials Project"}, {"formula": "PdAl", "space_group": "P2_13", "share_of_atoms": 0.136, "formation_energy_eV_per_atom": -0.926, "structure_is_from": "the Materials Project"}, {"formula": "HfPdCu4", "space_group": "F-43m", "share_of_atoms": 0.075, "formation_energy_eV_per_atom": -0.333, "structure_is_from": "OQMD"}], "energy_above_that_mixture_meV_per_atom": 58}, "notes_on_the_results": {"notes": ["The formation energy is relative to hcp Hf, ferromagnetic bcc Fe, fcc Pd (ferromagnetic in r²SCAN, unlike the real metal; the moments lower that metal by about 10 meV per Pd atom), fcc Cu and fcc Al."]}, "run_times": {"relaxation_and_ground_state": ["The learned potential PET-OMat, first guess at the structure, which DFT may not use (8 atoms): 7 s on 4 vCPUs (AMD EPYC).", "r²SCAN single point, 13 runs: from 12 s (8 atoms, 72 k-points, spin-polarised) to 56 s (8 atoms, 720 k-points, spin-polarised) on 4 vCPUs (AMD EPYC), summing to 5.9 min.", "r²SCAN single point, 6 runs (16 atoms, spin-polarised): from 15 s (200 k-points, light settings) to 65 s (360 k-points) on 16 vCPUs (AMD EPYC), summing to 2.9 min.", "r²SCAN relaxation (8 atoms, 288 k-points, spin-polarised, 6 steps): 23 s on 16 vCPUs (AMD EPYC).", "r²SCAN single point with band energies (16 atoms, 360 k-points, bands at 100 k-points, spin-polarised): 49 s on 16 vCPUs (AMD EPYC).", "r²SCAN single point with density of states (16 atoms, 5×5×5 k-mesh, 10×10×10 k-mesh for the density of states, spin-polarised): 40 s on 16 vCPUs (AMD EPYC).", "r²SCAN+SOC single point with density of states (16 atoms, 5×5×5 k-mesh, 10×10×10 k-mesh for the density of states): 1.7 min on 16 vCPUs (AMD EPYC).", "Together these used 2.1 vCPU-hours."]}}